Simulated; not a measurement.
{"material": "amorphous Si₄₉La₄₆Ti₅ oxide", "family": "silicate, aluminate and oxynitride glasses", "design": {"Al": 0, "Mg": 0, "Sr": 0, "La": 46, "Y": 0, "Sc": 0, "Ta": 0, "Ti": 5, "nitrogen": 0}, "nominal_atomic_percent": {"Si": 17.69, "La": 16.61, "Ti": 1.8, "O": 63.9}, "method": "A learned potential (a NEP fitted to r²SCAN) cooled 16 melts of about 398 atoms from 3670 K at 7 K/ps in LAMMPS. Anions were kept from pairing in the melts, and any percentage of N in the name is of the anions. The densities and neighbours are the potential's, at 300 K, over the 16 that stayed amorphous. The mean coordination counts the anions around a cation, which lie within 3.2 Å of La, 2.1 Å of Si and 2.55 Å of Ti. The neighbours are counted in the same way. The rest are means over small cells, which the potential quenched faster. r²SCAN in the DFT code relaxed the atoms without spin, in a cell whose volume the potential had set, and HSE06 was run on the result. A gap lies between a cell's highest filled and lowest empty levels at Γ, so tail and defect states count. The formation energy is from the elements' crystals and O₂ and N₂ molecules, with no correction. The quench is many orders of magnitude faster than any real melt's, and the glass has no hydrogen or pores, so a deposited film may be denser or lighter. This composition may crystallise or unmix when it is really melted.", "check_against_measurements": {"summary": "This method's density was compared with 56 measurements on bulk silicate, aluminate and oxynitride glasses, of which 23 were new after the potential's last refit. It was 4% low on average and 11% low at worst, in the only glass with Ta, and a change between two glasses was off by 3.7% (root mean square). Only one glass had Ti, and every one with nitrogen also had Mg, Sr, Sc, Y or La. The number density is the same quantity over the known mean mass, so it has the same errors. No deposited film was compared, and nor was any gap, formation energy or coordination number.", "properties": {"density": {"bar": "met", "least_change_taken_as_resolved": "8%"}, "number density": {"bar": "met", "least_change_taken_as_resolved": "8%"}}}, "density_g_per_cm3": {"mean": 4.406, "standard_error": 0.009}, "atoms_per_nm3": {"mean": 67.845, "standard_error": 0.146}, "mean_coordination": {"mean": 5.566, "standard_error": 0.015}, "formation_energy_ev_per_atom": {"mean": -3.344, "standard_error": 0.006}, "r2scan_gap_ev": {"mean": 3.882, "standard_error": 0.194}, "hse06_gap_ev": {"mean": 5.206, "standard_error": 0.19}, "each_glass_density_g_per_cm3": [4.358, 4.377, 4.373, 4.379, 4.41, 4.445, 4.422, 4.461, 4.38, 4.387, 4.444, 4.391, 4.446, 4.366, 4.382, 4.479], "neighbours": {"La": {"O": {"number": 7.294, "distance_angstrom": 2.569}}, "Si": {"O": {"number": 4.001, "distance_angstrom": 1.636}}, "Ti": {"O": {"number": 5.035, "distance_angstrom": 1.935}}}, "small_cells": {"asked": 6, "relaxed": 6, "with_hse06": 6, "whose_relaxation_ended_early": 0, "with_crystalline_order": 0}, "run_times": ["a learned potential's quench at 7 K/ps in LAMMPS, 4 melts to a run, 4 runs (399 atoms): 2,380 to 4,492 s each on 4 vCPUs (AMD EPYC, Intel Xeon).", "a learned potential's quench of 6 small cells in LAMMPS (80 atoms): 350 s on 4 vCPUs (AMD EPYC).", "r²SCAN relaxation, 6 runs (78 to 83 atoms): 44 to 165 s each on 16 vCPUs (AMD EPYC, Intel Xeon).", "r²SCAN single point, 6 runs (78 to 83 atoms): 12 to 18 s each on 16 vCPUs (Intel Xeon).", "HSE06 single point, 6 runs (78 to 83 atoms): 20 to 47 s each on 16 vCPUs (AMD EPYC, Intel Xeon)."]}